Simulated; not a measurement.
{"material": "P6/mmm LaZn₅(10-10) on P6/mmm YSi₂(10-11)", "family": "joints between two conductors", "design": {"substrate": "YSi2 P6/mmm", "film": "LaZn5", "fit": 1}, "method": "One abrupt interface between two stoichiometric slabs in vacuum, at 0 K, with the film strained to the substrate. Indices are on the axes of each space group's standard setting. Each crystal was relaxed beforehand in r²SCAN+rVV10 in VASP. The learned potential PET-MAD ranked its faces and endings, and with D3 chose the arrangement, and but for magnetic metals and some other magnets set the film's thinning and inner displacements and each slab's far face, which DFT holds as they are. r²SCAN+rVV10 in our DFT code (PAW, 480 eV, dipole correction) relaxed up to 6 Å on each side of the interface, and the same atoms of each slab alone, for up to three pairs of endings. The values are those of the pair with the highest work of separation less the cost of its two cuts, which is the potential's less what the bare slabs gain in DFT.", "check_against_measurements": {"summary": "The works were compared with published values for 30 pairs. The 6 pairs of solid elements, whose values rest on estimated surface energies, were 0.27 J/m² off (root mean square), but the 24 of a metal on a carbide, nitride or boride, mostly measured as liquid drops and then raised by 28% (the median by which the solid metals' calculated surface energies exceed their liquids' measured surface tensions), were 1.3 J/m² too high on average, and their differences hardly beat predicting none (1.15 against 1.26 J/m²). The work functions of 41 faces, nearly all of elements, were 0.31 eV off, and 0.11 eV too low on average. Works between other compounds, and the distance, are unchecked. About a fifth of the library was added after this comparison: most of its magnets, ordered alloys and semimetals, every crystal of over 24 atoms, and those with Pr, Nd or a noble gas.", "properties": {"work of separation": {"bar": "missed, with an error in a change of 1.18 J/m², against a bar of 0.45 and 1.44 for predicting no change", "least_change_taken_as_resolved": "1.45 J/m²"}, "contact potential": {"bar": "missed, with an error in a change of 0.41 eV, against a bar of 0.30 and 0.82 for predicting no change", "least_change_taken_as_resolved": "0.45 eV"}}}, "warnings": ["Nothing tests how far the two crystals would react in time, or whether this interface could be grown. Other faces, endings or oxygen contents can give very different values."], "caution": "Some of these results are doubtful; see the notes after them.", "substrate": {"formula": "YSi2", "space_group": "P6/mmm", "lattice_lengths_A": [4.067, 4.067, 3.975], "face": "(10-11)", "cells_in_the_ending": 1, "outer_planes_before_relaxing": "Si, Y at 0.4 Å, Si at 0.9 Å, Si at 2.6 Å", "on_the_relaxed_bare_face": "each element's outermost atom lies at a depth of 0.0 Å for Si and 0.7 Å for Y", "bare_work_function_eV": 4.15}, "film": {"formula": "LaZn5", "space_group": "P6/mmm", "lattice_lengths_A": [5.41, 5.41, 4.183], "face": "(10-10)", "cells_in_the_ending": 1, "outer_planes_before_relaxing": "LaZn, Zn at 1.6 Å, Zn₂ at 2.3 Å", "on_the_relaxed_bare_face": "each element's outermost atom lies at a depth of 0.0 Å for La and 0.0 Å for Zn", "note": "The lattice lengths are the unstrained crystal's, and the bare levels the strained film's.", "bare_work_function_eV": 3.19}, "fit": "2 cells of LaZn₅(10-10) on 2 of YSi₂(10-11), with [0001] along [1-210], in 43.2 Å² and 66 atoms; the film is strained by −1.8% and −2.8% in the plane and +2.4% along its normal", "values": {"work_of_separation_J_per_m2": 1.99, "shortest_distance_across_A": 2.59, "contact_potential_eV": -0.96}, "standard_errors": {}, "definitions": {"work_of_separation_J_per_m2": "The energy to part the interface into two relaxed slabs, with the film still strained.", "shortest_distance_across_A": "The shortest distance between an atom of the substrate and one of the film.", "contact_potential_eV": "The film's work function less the substrate's, on the bare faces that join."}, "search": ["the learned potential PET-MAD, with D3's dispersion, relaxed 30 placings of 3 pairs of endings, and has a work of separation of 2.20 J/m² for this one", "YSi₂ ends, before relaxing and in one cell of its face, in Si, Y at 0.4 Å, Si at 0.9 Å, Si at 2.6 Å", "LaZn₅ ends, before relaxing and in one cell of its face, in LaZn, Zn at 1.6 Å, Zn₂ at 2.3 Å"], "other_endings": ["in the same DFT with LaZn₅ ending in Zn, LaZn at 1.6 Å, which ranks 0.07 J/m² behind: contact potential −0.14 eV and work of separation 2.07 J/m², with a bare work function of 4.01 eV for LaZn₅ and Zn–Si nearest across (its joined cell's furthest atom, of Zn, moved 1.08 Å)", "in the same DFT with LaZn₅ ending in Zn, Zn₂ at 0.8 Å, Zn at 1.6 Å, which ranks 0.26 J/m² behind: contact potential −0.01 eV and work of separation 1.63 J/m², with a bare work function of 4.15 eV for LaZn₅ and Zn–Si nearest across (its joined cell's furthest atom, of Zn, moved 1.29 Å; less sure, for a rearranged joined cell)"], "bonding": "shortest distance across 2.59 Å (Zn–Si, the film's atom first); contacts within 1.17 times their covalent radii and 0.7 Å of both atoms' shortest: Zn–Si 2.3 per nm² at 2.59 Å, La–Si 13.9 per nm² at 3.01–3.08 Å, Zn–Y 2.3 per nm² at 3.07 Å", "structure": {"cell_A": [[4.067, 0.0, 0.0], [0.0, 10.622, 0.0], [0.0, 0.0, 40.32]], "symbols": "Si Y Si Si Y Si Si Y Si Si Y Si Si Y Si Si Y Si Si Y Si Si Y Si Si Y Si Si Y Si Zn Zn Zn Zn La Zn Zn Zn Zn Zn La Zn Zn Zn Zn Zn La Zn Zn Zn Zn Zn La Zn Zn Zn Zn Zn La Zn Zn Zn Zn Zn La Zn", "substrate_atoms": 30, "positions_from_the_learned_potential_A": [[2.03, 3.54, 6.91], [4.06, 1.39, 7.62], [0.0, 4.45, 7.73], [2.03, 0.49, 9.68], [2.04, 3.59, 10.1], [0.0, 1.32, 10.53], [4.07, 2.91, 12.27], [2.03, 0.64, 12.71], [2.03, 3.68, 13.15], [2.03, 5.24, 14.91], [4.06, 2.98, 15.39], [2.03, 0.73, 15.8], [2.03, 2.18, 17.66], [4.06, 10.45, 18.03], [4.06, 3.13, 18.56], [0.0, 8.85, 6.91], [2.03, 6.7, 7.62], [2.04, 9.76, 7.73], [0.0, 5.81, 9.68], [0.0, 8.9, 10.1], [2.04, 6.63, 10.53], [2.03, 8.22, 12.27], [4.07, 5.95, 12.71], [0.0, 9.0, 13.15], [4.07, 10.5, 14.98], [2.03, 8.23, 15.2], [4.06, 6.11, 15.86], [4.06, 7.21, 18.96], [2.03, 5.23, 17.86], [2.03, 8.19, 18.02], [2.03, 7.92, 33.41], [4.06, 6.65, 32.64], [4.06, 3.89, 32.65], [2.03, 5.27, 32.28], [2.04, 2.62, 30.36], [4.06, 5.28, 30.41], [2.03, 5.27, 28.78], [4.07, 3.95, 28.05], [4.07, 6.61, 28.05], [2.03, 2.62, 27.27], [2.03, 5.26, 25.61], [4.06, 2.62, 25.66], [2.03, 7.93, 24.14], [4.06, 6.55, 23.33], [4.06, 3.96, 23.23], [2.03, 5.2, 22.3], [2.03, 8.04, 21.01], [4.06, 5.22, 20.6], [2.03, 2.61, 33.41], [4.06, 1.34, 32.64], [4.06, 9.2, 32.65], [2.03, 10.58, 32.28], [2.04, 7.93, 30.36], [4.06, 10.59, 30.41], [2.03, 10.59, 28.78], [4.07, 9.26, 28.05], [4.07, 1.3, 28.05], [2.03, 7.93, 27.27], [2.03, 10.61, 25.71], [4.06, 7.92, 25.7], [2.03, 2.63, 24.0], [4.06, 1.31, 23.35], [4.06, 9.24, 23.4], [2.03, 10.61, 22.66], [2.03, 2.4, 20.76], [4.06, 10.57, 21.11]], "relaxed_positions_A": [[2.03, 3.54, 6.91], [4.06, 1.39, 7.62], [0.0, 4.45, 7.73], [2.03, 0.49, 9.68], [2.04, 3.59, 10.1], [0.0, 1.32, 10.53], [4.07, 2.91, 12.27], [2.03, 0.64, 12.71], [2.03, 3.68, 13.15], [2.03, 5.24, 14.91], [4.07, 2.98, 15.36], [2.03, 0.74, 15.84], [2.03, 2.2, 17.67], [4.06, 10.53, 18.03], [4.06, 3.17, 18.59], [0.0, 8.85, 6.91], [2.03, 6.7, 7.62], [2.04, 9.76, 7.73], [0.0, 5.81, 9.68], [0.0, 8.9, 10.1], [2.04, 6.63, 10.53], [2.03, 8.22, 12.27], [4.07, 5.95, 12.71], [0.0, 9.0, 13.15], [4.07, 10.54, 14.96], [2.03, 8.3, 15.17], [4.06, 6.18, 15.9], [4.06, 7.22, 18.93], [2.03, 5.25, 17.85], [2.03, 8.19, 17.99], [2.02, 7.91, 33.53], [4.06, 6.64, 32.76], [4.06, 3.88, 32.76], [2.02, 5.26, 32.4], [2.03, 2.61, 30.48], [4.06, 5.26, 30.53], [2.03, 5.26, 28.9], [4.06, 3.94, 28.17], [4.06, 6.6, 28.17], [2.03, 2.61, 27.39], [2.03, 5.25, 25.68], [4.06, 2.62, 25.71], [2.03, 7.93, 24.14], [4.06, 6.56, 23.33], [4.06, 3.96, 23.23], [2.03, 5.2, 22.35], [2.03, 8.06, 21.0], [4.06, 5.27, 20.65], [2.02, 2.6, 33.53], [4.06, 1.33, 32.76], [4.06, 9.19, 32.76], [2.02, 10.57, 32.4], [2.03, 7.92, 30.48], [4.06, 10.58, 30.53], [2.03, 10.58, 28.9], [4.06, 9.25, 28.17], [4.06, 1.29, 28.17], [2.03, 7.92, 27.39], [2.03, 10.61, 25.79], [4.06, 7.9, 25.74], [2.03, 2.63, 23.98], [4.06, 1.31, 23.39], [4.06, 9.24, 23.42], [2.03, 10.62, 22.7], [2.03, 2.4, 20.74], [4.06, 10.55, 21.1]], "largest_force_eV_per_A": 0.012}, "notes_on_the_results": {"warnings": ["The joined cell has rearranged, moving an atom of Si in YSi₂ by 1.4 Å, and another search could end elsewhere."]}, "run_times": ["structure search with the learned potential PET-MAD and D3 (66 atoms): 115 s on 16 vCPUs (Intel Xeon).", "r²SCAN+rVV10 relaxation of a slab in our DFT code, 7 runs (30 to 66 atoms): 53 to 277 s each on 16 vCPUs (Intel Xeon).", "r²SCAN+rVV10 single point of a slab in our DFT code, 7 runs (30 to 66 atoms): 37 to 276 s each on 16 vCPUs (Intel Xeon)."]}